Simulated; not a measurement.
{"formula": "SiC", "space_group": "F-43m", "property": "phonon-limited carrier mobility", "of": {"carriers": "holes"}, "method": {"name": "Iterated Boltzmann equation with all phonons and electron–phonon matrix elements in PBEsol at the structure given, dipoles and quadrupoles included, on bands that our own script fitted to HSE06's, with spin–orbit coupling in the bands but not in the permittivities", "program": "ABINIT 10.8.3, and our DFT code for HSE06's bands", "known_error": "It leaves out defects, dopants and two-phonon scattering, and in our tests on ten mobilities it gave 0.7 to 3.2 times the measured value, and typically 1.7 times."}, "notes": ["The remaining notes are on the crystal's structure and ground state.", "The gap in r²SCAN is typically 20 to 30% too narrow, by our tests."], "caution": "Some of these results are doubtful; see the notes after them.", "values": {"drift_mobility_300K_cm2_per_V_s": 170, "weighted_mobility_300K_cm2_per_V_s": 810, "diffusion_coefficient_300K_cm2_per_s": 4.4, "momentum_relaxation_time_300K_fs": 72, "acoustic_branches_share_of_resistance_to_nearest_5_percent": null, "conductivity_mass_300K_in_electron_masses": 0.74, "density_of_states_mass_of_all_valleys_300K_in_electron_masses": 2.8, "effective_density_of_states_300K_1e19_per_cm3": 12, "modelled_seebeck_coefficient_at_1e18_per_cm3_300K_microvolt_per_K": 600, "modelled_highest_power_factor_300K_microwatt_per_cm_K2": 120, "electronic_permittivity": 6.3, "static_permittivity": 9.7, "highest_phonon_energy_meV": 121}, "structure": {"cell": {"a": 4.356}, "sites": [["Si", "4a", 0, 0, 0], ["C", "4c", 0.25, 0.25, 0.25]], "relaxed_in": "r²SCAN", "starting_structure": "a measured one from the Crystallography Open Database"}, "measured": ["The measured hole mass is 0.45 mₑ, a light-hole mass, by cyclotron resonance (quoted by Leveillee et al., arXiv:2301.02323, 2023).", "The measured static permittivity is 9.72 (quoted by Leveillee et al., arXiv:2301.02323, 2023).", "The measured electronic permittivity is 6.52 (quoted by Leveillee et al., arXiv:2301.02323, 2023).", "A static permittivity can change greatly with temperature where a phonon is soft."], "ground_state": {"method": "r²SCAN", "program": "our DFT code", "energy_above_hull_meV_per_atom": 0, "magnetic_order": "none"}, "notes_on_the_results": {"notes": ["The mobility isn't shown to be converged with the carriers' mesh of wavevectors.", "The holes lie in one valley at Γ. The band nearest the gap holds 87% of the holes, and the next bands hold the rest.", "The acoustic phonons (the three lowest branches) cause about 65% of the resistance, as found by a run with them alone.", "The permittivities are PBEsol's, with its gap widened by 0.99 eV, as much as HSE06 widens it between PBEsol's edges. 1/ε∞ − 1/ε₀, together with the polar phonons' energy, sets how strongly those of long wavelength scatter. At shorter wavelengths the scattering keeps more of PBEsol's own screening.", "The Seebeck coefficient and the power factor are from a model with these carriers alone, in which the conductivity is a power of the energy, fitted to the Boltzmann equation's solution. The power factor is the highest within the doping that the model covers, at about 2 × 10²⁰ per cm³. The model leaves out scattering by dopants, screening by their carriers, and phonon drag. In our tests on 19 samples of seven crystals, within the doping that it covers, it gave 0.3 to 1.4 times the measured Seebeck coefficients, and typically 0.8 times. It gave 1.2 to 6 times four measured power factors. With a third as many wavevectors the power factor is 18% higher. On that mesh the mobility changes the other way, so the difference comes from the model's fitted exponent or the density-of-states mass.", "With PBEsol's own bands (conductivity mass 0.85 mₑ) and electronic permittivity (7.0), the mobility would be about 0.85 times as high. With a third as many wavevectors for the carriers, the mobility is 29% lower, so the value isn't converged. That coarser mesh, or one like it, gave the acoustic phonons' share and the values on PBEsol's own bands, which may be far off, so the share isn't among the values.", "The remaining notes are on the crystal's structure and ground state.", "One structure of this formula that might lie lower, SiC (space group R3m, with 98 atoms in its primitive cell), went uncalculated, so the energy above the hull may be too low."]}, "run_times": {"this_property": ["ABINIT, PBEsol search for band valleys with its ground state (2 atoms, bands with spin–orbit coupling): 51 s on 32 vCPUs (AMD EPYC).", "ABINIT, PBEsol DFPT electron–phonon coupling with its ground state and iterative Boltzmann mobilities (2 atoms, 5×5×5 q-mesh, k-meshes up to 44×44×44 near the band edge, bands with spin–orbit coupling): 7.2 min on 32 vCPUs (AMD EPYC)."]}}